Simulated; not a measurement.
{"formula": "LaO(O2)", "space_group": "Cmcm", "property": "Bader charges", "method": {"name": "r²SCAN, with Bader's analysis of the density", "program": "our DFT code", "known_error": "In our tests on over 100 crystals, our DFT code's and VASP's mean charges of an element differed by 0.01 e in the median, and by about 0.3 e at most, in perchlorates, where our DFT code's match a calculation with all the electrons."}, "notes": ["Sites are numbered by element in the order of the structure's list, and are given only where an element's atoms differ by 0.05 e or more.", "A Bader charge is not an oxidation state: in a salt it's usually smaller, and in an alloy it also counts how the atoms share the space.", "Our own script averages the atoms' charges, and gives any maximum of the density on a bond between two like atoms of a non-metal or metalloid to those atoms.", "The remaining notes are on the crystal's structure and ground state.", "Where the moments lie on non-metals, the gap in r²SCAN can be far narrower than a hybrid functional's.", "r²SCAN can choose the wrong magnetic order, or give one to a crystal that really has none."], "caution": "The crystal's structure or ground state is in some doubt; see the notes after the results.", "structure": {"cell": {"a": 4.089, "b": 12.915, "c": 4.079}, "sites": [["La", "4c", 0, 0.1538, 0.25], ["O", "4c", 0, 0.741, 0.25], ["O", "8g", 0.1614, 0.4429, 0.25]], "relaxed_in": "r²SCAN", "starting_structure": "a calculated one from the Alexandria database"}, "values": {"mean_charges_e": {"La": 2.16, "O": -0.72}, "charges_of_unlike_sites_e": {"O1": -1.33, "O2": -0.42}, "mean_basin_volumes_Å3": {"La": 18.2, "O": 11.9}}, "ground_state": {"method": "r²SCAN", "program": "our DFT code", "energy_above_hull_meV_per_atom": 59, "magnetic_order": "antiferromagnetic", "kind_of_order_is_decided_in_this_method": false}, "notes_on_the_results": {"notes": ["The remaining notes are on the crystal's structure and ground state.", "The crystal's relaxation began in space group P2_1/m with 8 atoms in the primitive cell, and ended within 0.03 Å of the higher symmetry of space group Cmcm.", "The magnetic order is undecided, since the lowest states are too close to rank with confidence.", "The gap depends on the order: in r²SCAN and on the same k-points, another state, with a net moment of 1.0 μB per formula unit, has a gap that is 0.27 eV narrower."]}, "run_times": {"this_property": ["Our DFT code, r²SCAN single point with Bader charges (16 atoms, 200 k-points, spin-polarised): 14 s on 16 vCPUs (AMD EPYC)."]}}